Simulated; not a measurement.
{"fragment": "CO", "formula": "CO", "face": "CsCl-type RuSi(110)", "about": "Part of a network of reactions for the thermal atomic layer deposition of RuSi on itself. The slab was cut from the crystal at rev-vdW-DF2's lattice (a = 2.931 Å), and is 6.3 Å thick, with its lowest 50% of atoms held and Ru and Si outermost. In rev-vdW-DF2 it had the lowest surface energy of 8 endings of 5 low-index faces that aren't polar, each in its smallest cell, at chemical potentials midway between those of the film's equilibria with its two neighbouring solids. In rev-vdW-DF2's tests of this slab with Cl, CO and an adatom, a finer k-mesh than the energies' moved an energy of adsorption by up to 0.03 eV (1.5%), a wider cell (where the site was the same) by 0.02 eV (1.1%), and more held layers by 0.04 eV (2.2%), where the percentages are of those energies' mean size. The film is taken to be this form of the crystal, though it may grow in another, or be amorphous.", "method": "Plane-wave PAW DFT. rev-vdW-DF2 made the structures and vibrations, from starts that learned potentials proposed, and r²SCAN+rVV10, optB88-vdW and RPBE are single points on those structures. optB88-vdW is close kin to rev-vdW-DF2, so their agreement shows little, and RPBE has no dispersion, so it binds large fragments too weakly. A star marks what is adsorbed. Each fragment is alone in its cell on a clean face, where a film that grows is crowded and rough. Energies are electronic, with no zero-point energy unless they say so. The slab is Ru32Si32, with its lowest 32 atoms held, in a cell of 0.97 nm² by 22.5 Å, with a dipole correction. Its k-mesh is 2×2 shifted for structures and 3×3 for energies, which are extrapolated from a Gaussian smearing of 0.2 eV. Each energy had a search for lower electronic states. rev-vdW-DF2's also tested for a magnet, and the other methods have spin only where it found one. Free molecules and solids were relaxed in rev-vdW-DF2 too, in cells and meshes of their own, and each method has one cutoff for them and the slab. Atoms count as bonded within 1.22 times the sum of their covalent radii plus 0.1 Å, and hollows of different stacking aren't told apart. Wavenumbers are with the slab held still, so by the reduced mass the stretch of a bond to one of its atoms is too low, by up to about half where that atom is much the lighter.", "search": "The learned potential PET-MAD relaxed 40 starts, which were made by docking it at random sites. It then tried 16 changes to the lowest. Another learned potential relaxed 48 more starts. DFT relaxed 2 of the proposed structures.", "known_errors": ["Against 9 binding energies of H, O and small molecules on Ru, Rh and Ir, derived from measurements, the mean absolute error was 0.33 eV (29% of the mean size) in rev-vdW-DF2, 0.49 (43%) in r²SCAN+rVV10, 0.33 (29%) in optB88-vdW and 0.29 (25%) in RPBE. In rev-vdW-DF2, all of them were too strong. RPBE's error is mostly that of NH₃ and two alkanes, which it binds too weakly or not at all. In rev-vdW-DF2, 7 differences between them of over 0.2 eV (0.61 on average) were 25% off, and 100% had the right sign. So rev-vdW-DF2 missed our pass mark (0.2 eV and 25%, with differences under 50% off and 85% right in sign). Trends between faces are barely tested. No measured case had a halogen, a precursor or a large ligand, or was on Mo or a compound.", "A random 75 early fragments were searched again, about three times as hard and from another seed. In rev-vdW-DF2 that found a state over 0.1 eV lower (3% of a mean formation energy) in 6 of them, by at most 0.8 eV. The larger ones among them had had about 50 to 65 starts on PET-MAD, where later ones have 112."], "adsorption_energy_eV": {"reaction": "CO(g) → CO*", "rev-vdW-DF2": -1.77, "r²SCAN+rVV10": -1.87, "optB88-vdW": -1.72, "RPBE": -1.4, "range": "0.47 eV, 28% of their mean size (0.15 eV without RPBE)", "signs": "agree"}, "formation_energy_eV": {"reaction": "CH4(g) + H2O(g) → CO* + 3 H2(g)", "rev-vdW-DF2": 0.98, "r²SCAN+rVV10": 1.2, "optB88-vdW": 0.91, "RPBE": 1.32, "range": "0.41 eV, 37% of their mean size (0.29 eV without RPBE)", "signs": "agree"}, "desorption": {"about": "Whole, by detailed balance with an ideal gas, assuming that every collision sticks with no barrier, on 15 sites a nm². It may react sooner. The adsorbate's atoms vibrate harmonically on a rigid slab, with imaginary modes and those under 50 cm⁻¹ raised to that, which understates the entropy of what is loosely bound.", "°C": [200, 300, 400], "rev-vdW-DF2_zero_point_change_on_adsorbing_eV": 0.08, "free_energy_of_adsorption_at_10_Pa_eV": {"rev-vdW-DF2": [-0.61, -0.38, -0.15], "r²SCAN+rVV10": [-0.71, -0.48, -0.26], "optB88-vdW": [-0.56, -0.33, -0.1], "RPBE": [-0.24, -0.01, 0.22]}, "log10_rate_constant_per_s": {"rev-vdW-DF2": [-2.3, 0.8, 3.0], "r²SCAN+rVV10": [-3.4, -0.1, 2.2], "optB88-vdW": [-1.7, 1.3, 3.4], "RPBE": [1.6, 4.1, 5.7], "range": [5.0, 4.2, 3.5], "range_without_RPBE": [1.7, 1.4, 1.2]}}, "in_rev-vdW-DF2": {"bonded": "C to 1 Ru", "bonds_to_the_slab_Å": {"C1–Ru(s)": [1.89]}, "own_bonds_Å": {"C1–O2": 1.16}, "bader_charge_e": -0.2, "bader_charges_e": {"C1": 0.9, "O2": -1.1}, "work_function_eV": {"clean": 5.14, "with_it": 5.28}, "d_band_centre_of_the_bonded_atoms_when_clean_eV": -1.33, "largest_move_of_a_slab_atom_Å": 0.22, "wavenumbers_cm-1": "57 63 416 426 441 1986", "structure_Å": "C1 0.00 0.00 1.96; O2 0.01 -0.01 3.12; Ru(s) -0.01 0.01 0.07"}, "run_times": ["a search for a fragment's poses with the learned potential PET-MAD (66 atoms): 169 s on 16 vCPUs (AMD EPYC).", "relaxations with a learned potential, and not DFT (66 atoms): 8 s on one shared H100.", "rev-vdW-DF2 relaxation of a slab, 3 runs (64 to 66 atoms): 22 to 204 s each on 16 vCPUs (AMD EPYC).", "rev-vdW-DF2 single point on a slab, with a search for lower electronic states, 3 runs (64 to 66 atoms): 13 to 216 s each on 16 vCPUs (AMD EPYC).", "r²SCAN+rVV10 single point on a slab, with a search for lower electronic states, 2 runs (64 to 66 atoms): 57 to 106 s each on 16 vCPUs (AMD EPYC).", "optB88-vdW single point on a slab, with a search for lower electronic states, 2 runs (64 to 66 atoms): 25 to 48 s each on 16 vCPUs (AMD EPYC).", "RPBE single point on a slab, with a search for lower electronic states, 2 runs (64 to 66 atoms): 15 to 38 s each on 16 vCPUs (AMD EPYC).", "rev-vdW-DF2 force constants of an adsorbate by finite differences in the DFT code (66 atoms): 151 s on 16 vCPUs (AMD EPYC)."]}